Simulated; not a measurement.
{"formula": "VSb(PO4)2", "space_group": "P2_1/m", "property": "magnetocrystalline anisotropy and orbital moments", "method": {"name": "r²SCAN with spin–orbit coupling, in the projected form, by second variation", "program": "dft", "known_error": "Our tests hardly cover such a crystal, and so don't give its error. r²SCAN has no unique form for spins that can tilt. On 60 random magnets with small cells, in the DFT code but with older PAW data and coarser k-meshes, the spin–orbit part in its multicollinear form, which we trust less, differed from the projected form's by a median of 21%, and had the other sign for 6. In the projected form, second variation came within 10% of self-consistent runs for 56 of the 58 of those that had both."}, "notes": ["These values belong to the calculated collinear order, which may well not be the real one, and another order would have others.", "Spin–orbit coupling is added to the collinear state by second variation. In r²SCAN the spin moments within atomic spheres are V ±1.53 μB. This calculation leaves out the U, so its moments and gap differ from the ground state's. Without spin–orbit coupling, and on a rough k-mesh, the gap is about 1.0 eV.", "The anisotropy is for 0 K, and includes the dipolar energy. We haven't tested the orbital moments against measurements.", "The remaining notes are on the crystal's structure and ground state.", "In our tests on oxides, the gap in r²SCAN with a U missed measured ones by 0.5 eV on average, and was about as often too wide as too narrow.", "r²SCAN+U can choose the wrong magnetic order, or give one to a crystal that really has none."], "caution": "Some of these results are doubtful; see the notes after them.", "values": {"anisotropy_constant_MJ_per_m3": 0.032, "anisotropy_energy_meV_per_magnetic_atom": 0.031, "easy_axis": "b", "hard_axis": "[1 0 −0.61]", "direction_is_clear_of_the_known_error": false, "orbital_moments_μB": {"spins along b": {"V": -0.043}, "spins along [1 0 0.36]": {"V": -0.035}}}, "structure": {"cell": {"a": 4.904, "b": 5.867, "c": 11.098, "beta": 102.43}, "sites": [["V", "2e", 0.0508, 0.25, 0.3063], ["Sb", "2e", 0.4999, 0.25, 0.7821], ["P", "2e", 0.5435, 0.25, 0.1244], ["P", "2e", 0.8989, 0.25, 0.5759], ["O", "2e", 0.2198, 0.25, 0.6199], ["O", "2e", 0.2688, 0.25, 0.1653], ["O", "2e", 0.5213, 0.25, 0.9886], ["O", "2e", 0.8221, 0.25, 0.4373], ["O", "4f", 0.2217, 0.5394, 0.3672], ["O", "4f", 0.2643, 0.5489, 0.8085]], "relaxed_in": "r²SCAN+U (U = 1 eV on V)", "starting_structure": "a calculated one from the Materials Project"}, "ground_state": {"method": "r²SCAN+U", "program": "dft", "energy_above_hull_meV_per_atom": 79, "magnetic_order": "antiferromagnetic"}, "notes_on_the_results": {"notes": ["In the calculated order, spins are parallel out to 4.90 Å, and opposed in all of the V–V pairs at 5.32 Å and in none at 5.87 Å. The real crystal's pattern can be another.", "These values may be far off, even in sign, since it is an insulator whose V has 2 of one spin's d orbitals, and none of the other's, over 80% full.", "The easiest direction comes out as b. Spins along [1 0 0.36] cost 0.0312 meV per magnetic atom more, and along [1 0 −0.61], the hardest, 0.1742. The barrier between the first two is K = 0.0321 MJ/m³. K is less than semilocal functionals usually miss by in an insulator, so which direction is easier isn't settled.", "In meV per magnetic atom, the energy along [1 0 0.36] less that along b is made of +0.0294 from spin–orbit coupling in second variation and +0.0019 from the dipolar fields between the atoms (without a sample's shape). Half the change in each element's spin–orbit energy is V +0.0267, Sb +0.0022, P −0.0002, O +0.0009. That splits what two elements cause together equally between them, and would add up to the first part if second order were exact.", "Orbital moments are means over a site's atoms, projected on orthogonalised (Löwdin) atomic orbitals, in second variation, and positive where parallel to the atom's spin.", "The dipolar part is summed over the spin density of the run without spin–orbit coupling. It leaves out each atom's field on itself, taking an atom to be all the points that lie nearest to it. With touching spheres as the atoms, it would be +0.0000 meV per magnetic atom, in place of +0.0019.", "In its projected form, r²SCAN sees the spin density only along the direction that is being tested, so a tilt of the spins away from that direction has no exchange field.", "The finest k-mesh has 256 points, with a smearing of 0.05 eV. The directions are compared by their free energies at that smearing. The PAW data and the cutoff, of 594 eV, are the defaults of the DFT code."]}, "run_times": {"this_property": ["r²SCAN single point (24 atoms, 32 k-points, spin-polarised): 76 s on 4 vCPUs (Intel Xeon).", "NumPy and SciPy, dipolar sum over the spin density: 37 s on 4 vCPUs (Intel Xeon).", "r²SCAN single point with force-theorem magnetic anisotropy, continued from the converged state, 2 runs (24 atoms, 32 k-points, spin-polarised): 2.8 min and 8.3 min (256-point k-mesh for the non-self-consistent bands) on 4 vCPUs (Intel Xeon).", "Together these used 52 vCPU-minutes."]}}